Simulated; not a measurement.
{"formula": "KNpO2(CO3)", "space_group": "P6_3/mmc", "property": "relaxed structure and formation energy", "method": {"name": "r²SCAN+U (U = 1 eV on Np)", "program": "dft", "known_error": "On 18 oxides and halides of Np and Pu in our tests, each left out of the fit of its elements' energies, it missed measured formation enthalpies by 0.04 eV per atom on average, but, partly against estimated enthalpies, it put some halides 0.05 to 0.27 too low."}, "notes": ["A learned potential took the relaxation's first steps, and DFT finished it. No distortion of lower symmetry was looked for, except any that an order of spins or orbitals brings, so the crystal may be unstable against one.", "The values with spin–orbit coupling rest on a further run, with no atom moved and the spins started along c. All the others leave it out.", "The hull is built from a list of measured and predicted phases of these elements, in the same method. Most of those were relaxed by a learned potential and then loosely by DFT, which in a few left the potential's cell as it was.", "The energies of the metals with a U, and of O₂, F₂ and Cl₂, each have a shift that is fitted to measured formation enthalpies.", "A label such as O1 counts that element's sites, in the structure's order.", "The formation energy is relative to bcc K, Np's fitted energy, graphite and O₂'s fitted energy.", "Our list of phases has no other structure of this formula, so none was compared.", "The moments on neptunium are the spins alone, without the orbital moment, which opposes the spin and is usually as large or larger. The real moments on neptunium, and their order, may be quite different, or they may vanish.", "Neptunium has no stable isotope, so this crystal is radioactive.", "The formation energy isn't corrected for spin–orbit coupling.", "In our tests on NpO₂ and PuO₂, the gap in r²SCAN+U was 0.9 to 1.4 eV too narrow (against the measured gaps in McCleskey et al., J. Appl. Phys. 113, 013515, 2013).", "r²SCAN+U can choose the wrong magnetic order, or give one to a crystal that really has none."], "caution": "Some of these results are doubtful; see the notes after them.", "structure": {"cell": {"a": 5.117, "c": 10.021}, "sites": [["K", "2a", 0, 0, 0], ["Np", "2c", "1/3", "2/3", 0.25], ["C", "2d", "1/3", "2/3", 0.75], ["O", "4f", "1/3", "2/3", 0.0689], ["O", "6h", 0.8115, 0.623, 0.25]], "relaxed_in": "r²SCAN+U (U = 1 eV on Np)", "before_relaxation": {"source": "a calculated one, made by putting other elements into a structure from the Materials Project or the Crystallography Open Database and relaxing it with the learned potential PET-OMat", "space_group": "P6_3/mmc", "cell": {"a": 5.13, "c": 10.8}, "sites": [["K", "2a", 0, 0, 0], ["Np", "2c", "1/3", "2/3", 0.25], ["C", "2d", "1/3", "2/3", 0.75], ["O", "4f", "1/3", "2/3", 0.0792], ["O", "6h", 0.8125, 0.625, 0.25]]}}, "values": {"formation_energy_eV_per_atom": -2.546, "energy_above_hull_meV_per_atom": 0, "band_gap_eV": 2.53, "gap_is_direct": false, "least_direct_gap_eV": 2.64, "density_g_per_cm3": 5.38, "volume_Å3_per_atom": 14.2, "magnetic_order": "antiferromagnetic", "kind_of_order_is_decided_in_this_method": false, "net_moment_μB_per_formula_unit": 0.0, "band_gap_with_spin_orbit_eV": 2.46, "dimensions_of_bonding": 3, "is_polar": false, "nearest_neighbours_Å": {"C–O": 1.28, "Np–O": 1.81, "K–O": 3.01}, "neighbours": {"K": "12 O (6 at 3.01 and 6 at 3.03 Å) [KO₁₂ icosahedron]", "Np": "8 O (2 at 1.81 and 6 at 2.57 Å, the nearest two 180° apart) [distorted NpO₈ hexagonal bipyramid]", "C": "3 O at 1.28 Å", "O1": "1 Np at 1.81 Å and 3 K at 3.03 Å", "O2": "1 C at 1.28 Å, 2 Np at 2.57 Å and 2 K at 3.01 Å"}, "shortest_distances_of_other_pairs_Å": {"K–Np": 3.87}, "lowest_mixture_of_other_formulas": [{"formula": "K2C2O5", "space_group": "P2_1", "share_of_atoms": 0.562, "formation_energy_eV_per_atom": -1.85, "structure_is_from": "our own calculations"}, {"formula": "Np2O5", "space_group": "C2/c", "share_of_atoms": 0.438, "formation_energy_eV_per_atom": -3.232, "structure_is_from": "the Materials Project"}], "energy_above_that_mixture_meV_per_atom": -91}, "notes_on_the_results": {"notes": ["The lowest orders that were compared lie within 1 meV per magnetic atom of each other, so in this method the crystal would order only below about 10 K, if at all, unless other pairs of spins couple more strongly.", "Through its 8 O, Np shares edges with 3 C, and corners with 6 Np. Through its 3 O, C shares edges with 3 Np. That count leaves out K.", "The relaxed crystal is itself among the listed phases, one built by analogy with a form of KPuCO₅.", "The magnetic order is undecided, since the lowest states are too close to rank with confidence.", "An order of the f orbitals strains the crystal by up to 0.3% and shifts atoms by up to 0.02 Å, which is averaged out in the structure that is given.", "Occupations of the f shells' natural orbitals, out of 1 for each spin, with U = 1 eV on Np: Np, majority 1.00 × 2, 0.58, 0.22 × 2, 0.05, 0.01 and minority 0.49, 0.17 × 2, 0.05, 0.01 × 2, 0.00. These 5f orbitals are found without spin–orbit coupling, which would mix them, so the real states are combinations of them.", "The electrons with a U may settle in several states, and this is the lowest that a search found in this cell. The orbitals with a U have less symmetry than the starting structure, and the atoms were free to follow.", "The band gap is indirect, from A to L. The least direct gap lies at Γ."]}, "run_times": {"relaxation_and_ground_state": ["The learned potential PET-OMat, first guess at the structure, which DFT may not use (16 atoms): 12 s on 4 vCPUs (Intel Xeon).", "r²SCAN+U single point, 26 runs: from 11 s (16 atoms, 32 k-points, spin-polarised, light settings) to 1.8 min (32 atoms, 16 k-points, spin-polarised, light settings) on 4 vCPUs, summing to 18 min.", "r²SCAN+U single point (16 atoms, 75 k-points, spin-polarised): 5 s on one H100 GPU.", "r²SCAN+U single point, 4 runs (spin-polarised, light settings): from 13 s (16 atoms, 108 k-points) to 56 s (32 atoms, 72 k-points) on 16 vCPUs, summing to 1.8 min.", "r²SCAN+U search for the lowest filling of the orbitals, 3 runs (16 atoms, spin-polarised, light settings): from 20 s (12 k-points) to 3.9 min (18 k-points) on 4 vCPUs (Intel Xeon), summing to 6.7 min.", "r²SCAN+U relaxation, 3 runs (16 atoms, spin-polarised): from 3.2 min (180 k-points, 2 steps) to 4.5 min (48 k-points, 8 steps) on 4 vCPUs (Intel Xeon), summing to 12 min.", "r²SCAN+U relaxation, 4 runs (spin-polarised): from 27 s (16 atoms, 42 k-points, 4 steps) to 11 min (32 atoms, 24 k-points, 8 steps) on 16 vCPUs (AMD EPYC), summing to 15 min.", "r²SCAN+U relaxation, with its SCF unconverged (32 atoms, 24 k-points, spin-polarised, 6 steps): 6.9 min on 16 vCPUs (AMD EPYC).", "r²SCAN+U single point with band energies (16 atoms, 180 k-points, bands at 95 k-points, spin-polarised): 92 s on 16 vCPUs (Intel Xeon).", "r²SCAN+U single point with band energies, 2 runs (16 atoms, spin-polarised): 55 s (32 k-points, bands at 12 k-points) and 11 min (180 k-points, bands at 35 k-points) on 4 vCPUs (AMD EPYC).", "r²SCAN+U+SOC single point with band energies (16 atoms, 32 k-points, bands at 12 k-points): 2.1 min on 16 vCPUs (AMD EPYC).", "Together these used 11 vCPU-hours and 5 s of an H100."]}}